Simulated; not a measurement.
{"formula": "Mn5Co6As", "space_group": "Immm", "property": "plasma frequency and Fermi velocity", "method": {"name": "r²SCAN", "program": "The DFT code and BoltzTraP2 26.3.1", "known_error": "In our tests on 28 metals, its plasma frequencies missed the measured ones by 13% in the median and were mostly too high, most of all in the magnets Fe and FeSn, at 1.7 and 2.6 times the measured."}, "notes": ["These are the figures of the magnetic order that is given, and can change much with that order.", "The remaining notes are on the crystal's structure and ground state.", "r²SCAN puts the magnetic metals Cr, Fe and Co too low in energy beside many of their compounds, so one that has been made can seem unstable, most of all where that element is among its competing phases.", "r²SCAN can give a metal moments that are too large, or that the real one lacks, and can choose the wrong order.", "r²SCAN's large moments on Mn made several metals' volumes over 5% too large in our tests."], "caution": "Some of these results are doubtful; see the notes after them.", "values": {"plasma_frequency_eV": null, "rms_fermi_velocity_1e5_m_per_s": null, "resistivity_times_mean_free_path_1e-16_ohm_m2": null, "spin_polarisation_of_current_percent": null}, "structure": {"cell": {"a": 4.023, "b": 5.7, "c": 12.108}, "sites": [["Mn", "2a", 0, 0, 0], ["Mn", "4i", 0, 0, 0.3302], ["Mn", "4j", 0.5, 0, 0.1664], ["Co", "4h", 0, 0.2471, 0.5], ["Co", "8l", 0, 0.2516, 0.1658], ["As", "2d", 0.5, 0, 0.5]], "relaxed_in": "r²SCAN", "starting_structure": "a guess, made by putting other elements into another crystal's structure, and relaxing or resizing it with learned potentials"}, "ground_state": {"method": "r²SCAN", "program": "dft", "energy_above_hull_meV_per_atom": 41, "magnetic_order": "ferromagnetic"}, "notes_on_the_results": {"notes": ["The sums over the Fermi surface are at 300 K, without spin–orbit coupling. The plasma frequency is Drude's, unscreened. All electrons are taken to have one mean free path λ, which isn't calculated. Correlations that make electrons heavier are left out. The figures below failed a check, so they are only a guide, and aren't given as values.", "The plasma frequency is 3.04 eV along a, 2.92 along b and 2.57 along c, with a root mean square of 2.85. The root-mean-square velocity is 2.45 × 10⁵ m/s.", "The resistivity times λ is 15.2 × 10⁻¹⁶ Ω m² along a, 15.4 along b and 19.9 along c, with a harmonic mean of 16.6.", "The mean plasma frequency is 2.85 eV for the majority spin and 0.01 eV for the minority spin, which add in squares. In these sums the two spins have 0.60 and 0.00 states per eV and atom. With one relaxation time, the current's spin polarisation is 100%, in favour of the majority spin.", "These figures fail our check of the slopes at some points, where the interpolated ones are about 6% too shallow."]}, "run_times": {"this_property": ["r²SCAN single point with band energies, 73 runs (12 atoms, 576 k-points, spin-polarised): from 25 s (bands at 319 k-points) to 63 s (bands at 320 k-points) on 16 vCPUs (AMD EPYC), summing to 45 min.", "BoltzTraP2, band interpolation and Boltzmann transport, 4 runs (12 atoms, 17 bands): from 6 s (249 irreducible k-points) to 18 s (1,734 irreducible k-points) on 4 vCPUs, summing to 38 s.", "BoltzTraP2, band interpolation and Boltzmann transport, 2 runs (12 atoms, 17 bands): 67 s (5,117 irreducible k-points) and 15 min (14,700 irreducible k-points) on 32 vCPUs.", "Together these used 20 vCPU-hours."]}}